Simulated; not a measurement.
{"formula": "Nb2Au2Al", "space_group": "Cmmm", "property": "relaxed structure and formation energy", "method": {"name": "r²SCAN", "program": "our DFT code", "known_error": "On alloys and other crystals with few anions or none in our tests, it missed measured formation enthalpies by 0.05 eV per atom and volumes by 1.5% on average. Its competing phases and elements may have used any of our builds. Put on one zero, their energies agreed within 0.13 meV per atom in nine of ten, but about one magnetic run in fifty ended in another state."}, "notes": ["A learned potential took the relaxation's first steps, and DFT finished it. No distortion of lower symmetry was looked for, except any that an order of spins or orbitals brings, so the crystal may be unstable against one.", "The values with spin–orbit coupling rest on a further run, with no atom moved. All the others leave it out. In our tests on six compounds, our DFT code and VASP differed by 0.01 eV per atom on average in the coupling's effect on the formation energy.", "The hull is built from a list of measured and predicted phases of these elements, in the same method. Most of those were relaxed by a learned potential and then loosely by DFT, which in a few left the potential's cell as it was.", "In our tests the cohesive energies of 22 transition metals missed by 0.4 eV per atom on average, and a compound carries its elements' errors in proportion.", "The states at the Fermi level are averaged over about 0.1 eV.", "The formation energy is relative to bcc Nb, fcc Au and fcc Al.", "Our list of phases has no other structure of this formula, so none was compared."], "structure": {"cell": {"a": 4.509, "b": 13.195, "c": 2.875}, "sites": [["Nb", "4i", 0, 0.1035, 0], ["Au", "4j", 0, 0.3079, 0.5], ["Al", "2c", 0.5, 0, 0.5]], "relaxed_in": "r²SCAN", "before_relaxation": {"source": "a calculated one from the Alexandria database", "space_group": "Cmmm", "cell": {"a": 4.545, "b": 13.299, "c": 2.887}, "sites": [["Nb", "4i", 0, 0.1025, 0], ["Au", "4j", 0, 0.3082, 0.5], ["Al", "2c", 0.5, 0, 0.5]]}}, "values": {"formation_energy_eV_per_atom": -0.277, "energy_above_hull_meV_per_atom": 39, "cohesive_energy_eV_per_atom": 4.94, "band_gap_eV": 0.0, "states_at_fermi_level_per_eV_per_atom": 0.72, "unenhanced_sommerfeld_coefficient_mJ_per_K2_per_mol_of_atoms": 1.69, "density_g_per_cm3": 11.78, "volume_Å3_per_atom": 17.11, "magnetic_order": "none", "formation_energy_with_spin_orbit_eV_per_atom": -0.308, "band_gap_with_spin_orbit_eV": 0.0, "states_at_fermi_level_with_spin_orbit_per_eV_per_atom": 0.68, "dimensions_of_bonding": 3, "is_polar": false, "nearest_neighbours_Å": {"Au–Al": 2.53, "Nb–Nb": 2.73}, "neighbours": {"Nb": "3 Nb (1 at 2.73 and 2 at 2.87 Å), 6 Au (4 at 2.92 and 2 at 3.06 Å) and 4 Al at 3.00 Å", "Au": "1 Al at 2.53 Å, 4 Au (2 at 2.72 and 2 at 2.87 Å) and 6 Nb (4 at 2.92 and 2 at 3.06 Å)", "Al": "2 Au at 2.53 Å (180° apart), 2 Al at 2.87 Å and 8 Nb at 3.00 Å [cuboctahedron]"}, "lowest_mixture_of_other_formulas": [{"formula": "Nb2AuAl3", "space_group": "P6_3/mmc", "share_of_atoms": 0.4, "formation_energy_eV_per_atom": -0.522, "structure_is_from": "OQMD"}, {"formula": "NbAu2", "space_group": "P6/mmm", "share_of_atoms": 0.35, "formation_energy_eV_per_atom": -0.168, "structure_is_from": "the Materials Project"}, {"formula": "Nb3Au2", "space_group": "I4/mmm", "share_of_atoms": 0.25, "formation_energy_eV_per_atom": -0.193, "structure_is_from": "the Materials Project"}], "energy_above_that_mixture_meV_per_atom": 39}, "notes_on_the_results": {"notes": ["No lower state came from starting with parallel or opposed spins."]}, "run_times": {"relaxation_and_ground_state": ["The learned potential PET-MAD, first guess at the structure, which DFT may not use (5 atoms): 14 s on 4 vCPUs (AMD EPYC).", "Our DFT code, r²SCAN single point, 10 runs: from 7 s (5 atoms, 384 k-points, light settings) to 22 s (10 atoms, 180 k-points, spin-polarised, light settings) on 4 vCPUs (AMD EPYC), summing to 2.2 min.", "Our DFT code, r²SCAN single point, 2 runs (10 atoms, 192 k-points, spin-polarised, light settings): 11 s each on 16 vCPUs (AMD EPYC).", "Our DFT code, r²SCAN relaxation (5 atoms, 432 k-points, 6 steps): 19 s on 4 vCPUs (AMD EPYC).", "Our DFT code, r²SCAN relaxation (5 atoms, 1,080 k-points, 5 steps): 11 s on 16 vCPUs (AMD EPYC).", "Our DFT code, r²SCAN single point with band energies (5 atoms, 486 k-points, bands at 416 k-points): 17 s on 4 vCPUs (AMD EPYC).", "Our DFT code, r²SCAN single point with density of states (5 atoms, 256 k-points, 2,048-point k-mesh for the density of states): 16 s on 4 vCPUs (AMD EPYC).", "Our DFT code, r²SCAN+SOC single point with density of states (5 atoms, 256 k-points, 2,048-point k-mesh for the density of states): 16 s on 16 vCPUs (AMD EPYC).", "Together these used 26 vCPU-minutes."]}}